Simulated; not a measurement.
{"material": "amorphous Y₀.₉Al₀.₁O₁.₅ on 4H-SiC", "family": "amorphous insulators on GaN and silicon carbide", "design": {"channel": "4H-SiC", "host": "Y", "guest": "Al", "share": 0.1, "nitrogen": 0}, "what": "one periodic stack of amorphous Y₀.₉Al₀.₁O₁.₅ and 4H-SiC(0001), with two interfaces", "formula": "Al4Y34C120H24O69Si120", "method": "Quenched from the melt with the learned potential PET-MAD, and partly relaxed in r²SCAN with the channel's inner planes held. The barriers use this stack's line-up, HSE06 edges for the channel, and dielectric-dependent PBE0 edges for the vibrating glass. The channel is two mirrored halves, whose backs are capped with hydrogen and face each other across a gap.", "check_against_measurements": {"summary": "Barriers for holes were compared with 18 photoemission values from three groups, mostly of simple oxides on GaN. A change of insulator within one group's values was 0.63 eV off, against 1.03 eV for predicting no change, but among the metal oxides alone it was hardly better than predicting no change. Barriers for electrons failed the same check (1.6 eV off, no better than no change), and oxynitrides, the interface's own dipole and the other properties are unchecked.", "properties": {"barrier for holes": {"bar": "missed, with an error in a change of 0.63 eV, where 0.5 was allowed and predicting no change gives 1.03", "least_change_taken_as_resolved": "0.65 eV"}}, "failed": {"barrier for electrons": "an error in a change of 1.63 eV, against a bar of 0.50 and 1.60 for predicting no change"}}, "known_limit": "Against 12 measured cases on GaN and SiC, ten of this method's conduction edges were within about 0.8 eV, as often high as low. MgO's was about 3 eV too low, and that of an oxide of Al and Ti 1.5 eV too high. So a change in the barrier for electrons between insulators was no better than predicting none.", "caveats": ["By our own rule, a cell is partly crystallised if its cations' strongest Bragg peak is over half a perfect crystal's. Glassy ones have 0.15 to 0.4 of it, and some lie between.", "The hybrid's gaps of these glasses can miss those of real films by about 2 eV either way. Silica's is 9.9 eV against a measured 8.9 (Afanas'ev and Stesmans, 2000), and MgO's barriers on GaN are 2.3 eV for holes and 0.1 for electrons, against a measured 1.2 and 2.8 (Supardan and colleagues, 2019)."], "quench_ps": 13.8, "partly_crystallised": false, "strongest_bragg_peak_of_the_cations": 0.457, "barriers_ev": {"electrons": 0.164, "holes": 2.542}, "r2scan_gap_at_one_k_point_ev": 2.035, "largest_force_left_ev_angstrom": 0.093, "structure_from_learned_potential": {"lattice_angstrom": [[9.228, 5.328, 0.0], [-9.228, 5.328, 0.0], [0.0, 0.0, 45.193]], "sites_fractional": [["Si", 0.0049, 0.5081, 0.6063], ["Si", 0.1632, 0.8342, 0.6056], ["Si", 0.9983, 0.0016, 0.6058], ["Si", 0.1688, 0.342, 0.6068], ["Si", 0.3394, 0.6768, 0.6054], ["Si", 0.3287, 0.1699, 0.6088], ["Si", 0.5005, 0.503, 0.609], ["Si", 0.6651, 0.8385, 0.6064], ["Si", 0.4958, 0.0045, 0.6063], ["Si", 0.6676, 0.3346, 0.6084], ["Si", 0.8354, 0.6685, 0.6063], ["Si", 0.8303, 0.1668, 0.6063], ["C", 0.1688, 0.671, 0.5918], ["C", 0.3291, 0.0035, 0.5931], ["C", 0.1656, 0.1716, 0.5933], ["C", 0.3364, 0.5056, 0.593], ["C", 0.5028, 0.8417, 0.5916], ["C", 0.4994, 0.3345, 0.5946], ["C", 0.6672, 0.6696, 0.5939], ["C", 0.8327, 0.0025, 0.5922], ["C", 0.6651, 0.169, 0.5928], ["C", 0.834, 0.5013, 0.5931], ["C", 0.9985, 0.8351, 0.5918], ["C", 0.9989, 0.337, 0.5934], ["Si", 0.1669, 0.6672, 0.5503], ["Si", 0.3326, 0.0009, 0.551], ["Si", 0.1669, 0.1678, 0.5511], ["Si", 0.3342, 0.5007, 0.5511], ["Si", 0.5007, 0.835, 0.5504], ["Si", 0.4997, 0.3333, 0.5518], ["Si", 0.6665, 0.6669, 0.5513], ["Si", 0.833, 0.0003, 0.5506], ["Si", 0.6662, 0.1671, 0.5509], ["Si", 0.8331, 0.4998, 0.551], ["Si", 0.9996, 0.8335, 0.5504], ["Si", 0.9998, 0.334, 0.551], ["C", 0.1667, 0.5, 0.5369], ["C", 0.3333, 0.8333, 0.5369], ["C", 0.1667, 1.0, 0.5369], ["C", 0.3333, 0.3333, 0.5369], ["C", 0.5, 0.6667, 0.5369], ["C", 0.5, 0.1667, 0.5369], ["C", 0.6667, 0.5, 0.5369], ["C", 0.8333, 0.8333, 0.5369], ["C", 0.6667, 1.0, 0.5369], ["C", 0.8333, 0.3333, 0.5369], ["C", 0.0, 0.6667, 0.5369], ["C", 0.0, 0.1667, 0.5369], ["Si", 0.1667, 0.5, 0.495], ["Si", 0.3333, 0.8333, 0.495], ["Si", 0.1667, 1.0, 0.495], ["Si", 0.3333, 0.3333, 0.495], ["Si", 0.5, 0.6667, 0.495], ["Si", 0.5, 0.1667, 0.495], ["Si", 0.6667, 0.5, 0.495], ["Si", 0.8333, 0.8333, 0.495], ["Si", 0.6667, 1.0, 0.495], ["Si", 0.8333, 0.3333, 0.495], ["Si", 0.0, 0.6667, 0.495], ["Si", 0.0, 0.1667, 0.495], ["C", 0.1667, 0.6667, 0.481], ["C", 0.3333, 0.0, 0.481], ["C", 0.1667, 0.1667, 0.481], ["C", 0.3333, 0.5, 0.481], ["C", 0.5, 0.8333, 0.481], ["C", 0.5, 0.3333, 0.481], ["C", 0.6667, 0.6667, 0.481], ["C", 0.8333, 0.0, 0.481], ["C", 0.6667, 0.1667, 0.481], ["C", 0.8333, 0.5, 0.481], ["C", 0.0, 0.8333, 0.481], ["C", 0.0, 0.3333, 0.481], ["Si", 0.1667, 0.6667, 0.4392], ["Si", 0.3333, 0.0, 0.4392], ["Si", 0.1667, 0.1667, 0.4392], ["Si", 0.3333, 0.5, 0.4392], ["Si", 0.5, 0.8333, 0.4392], ["Si", 0.5, 0.3333, 0.4392], ["Si", 0.6667, 0.6667, 0.4392], ["Si", 0.8333, 0.0, 0.4392], ["Si", 0.6667, 0.1667, 0.4392], ["Si", 0.8333, 0.5, 0.4392], ["Si", 0.0, 0.8333, 0.4392], ["Si", 0.0, 0.3333, 0.4392], ["C", 1.0, 0.5, 0.4254], ["C", 0.1667, 0.8333, 0.4254], ["C", 0.0, 0.0, 0.4254], ["C", 0.1667, 0.3333, 0.4254], ["C", 0.3333, 0.6667, 0.4254], ["C", 0.3333, 0.1667, 0.4254], ["C", 0.5, 0.5, 0.4254], ["C", 0.6667, 0.8333, 0.4254], ["C", 0.5, 1.0, 0.4254], ["C", 0.6667, 0.3333, 0.4254], ["C", 0.8333, 0.6667, 0.4254], ["C", 0.8333, 0.1667, 0.4254], ["Si", 1.0, 0.5, 0.3835], ["Si", 0.1667, 0.8333, 0.3835], ["Si", 0.0, 0.0, 0.3835], ["Si", 0.1667, 0.3333, 0.3835], ["Si", 0.3333, 0.6667, 0.3835], ["Si", 0.3333, 0.1667, 0.3835], ["Si", 0.5, 0.5, 0.3835], ["Si", 0.6667, 0.8333, 0.3835], ["Si", 0.5, 1.0, 0.3835], ["Si", 0.6667, 0.3333, 0.3835], ["Si", 0.8333, 0.6667, 0.3835], ["Si", 0.8333, 0.1667, 0.3835], ["C", 0.1667, 0.6667, 0.3696], ["C", 0.3333, 0.0, 0.3696], ["C", 0.1667, 0.1667, 0.3696], ["C", 0.3333, 0.5, 0.3696], ["C", 0.5, 0.8333, 0.3696], ["C", 0.5, 0.3333, 0.3696], ["C", 0.6667, 0.6667, 0.3696], ["C", 0.8333, 0.0, 0.3696], ["C", 0.6667, 0.1667, 0.3696], ["C", 0.8333, 0.5, 0.3696], ["C", 0.0, 0.8333, 0.3696], ["C", 0.0, 0.3333, 0.3696], ["H", 0.1667, 0.6667, 0.3459], ["H", 0.3333, 0.0, 0.3459], ["H", 0.1667, 0.1667, 0.3459], ["H", 0.3333, 0.5, 0.3459], ["H", 0.5, 0.8333, 0.3459], ["H", 0.5, 0.3333, 0.3459], ["H", 0.6667, 0.6667, 0.3459], ["H", 0.8333, 0.0, 0.3459], ["H", 0.6667, 0.1667, 0.3459], ["H", 0.8333, 0.5, 0.3459], ["H", 0.0, 0.8333, 0.3459], ["H", 0.0, 0.3333, 0.3459], ["Si", 0.9977, 0.4973, 0.9989], ["Si", 0.1624, 0.8306, 0.9971], ["Si", 0.9984, 0.0019, 0.9992], ["Si", 0.1693, 0.3379, 0.9994], ["Si", 0.3333, 0.6676, 0.9992], ["Si", 0.3318, 0.1682, 0.0083], ["Si", 0.5026, 0.5038, 0.9991], ["Si", 0.6702, 0.8345, 0.9991], ["Si", 0.5004, 0.0027, 0.0003], ["Si", 0.6656, 0.3336, 0.9991], ["Si", 0.8348, 0.6714, 0.9987], ["Si", 0.8299, 0.1651, 0.9989], ["C", 0.1658, 0.6677, 0.0128], ["C", 0.3299, 0.9985, 0.0131], ["C", 0.1653, 0.1689, 0.0141], ["C", 0.3353, 0.5025, 0.0135], ["C", 0.5005, 0.835, 0.0132], ["C", 0.5001, 0.3351, 0.0141], ["C", 0.6678, 0.6675, 0.0138], ["C", 0.8337, 0.0013, 0.014], ["C", 0.6654, 0.1684, 0.0138], ["C", 0.8317, 0.501, 0.0128], ["C", 0.0016, 0.8362, 0.0131], ["C", 0.9996, 0.3321, 0.0134], ["Si", 0.1661, 0.6667, 0.055], ["Si", 0.3322, 0.9984, 0.0562], ["Si", 0.1654, 0.167, 0.0565], ["Si", 0.3337, 0.5011, 0.0554], ["Si", 0.5005, 0.8335, 0.0552], ["Si", 0.5009, 0.3346, 0.0565], ["Si", 0.6671, 0.6672, 0.0554], ["Si", 0.8331, 0.9999, 0.0554], ["Si", 0.6673, 0.1672, 0.0555], ["Si", 0.8333, 0.5002, 0.055], ["Si", 0.9998, 0.8332, 0.0551], ["Si", 0.9999, 0.3333, 0.0552], ["C", 0.1667, 0.5, 0.0695], ["C", 0.3333, 0.8333, 0.0695], ["C", 0.1667, 1.0, 0.0695], ["C", 0.3333, 0.3333, 0.0695], ["C", 0.5, 0.6667, 0.0695], ["C", 0.5, 0.1667, 0.0695], ["C", 0.6667, 0.5, 0.0695], ["C", 0.8333, 0.8333, 0.0695], ["C", 0.6667, 1.0, 0.0695], ["C", 0.8333, 0.3333, 0.0695], ["C", 0.0, 0.6667, 0.0695], ["C", 0.0, 0.1667, 0.0695], ["Si", 0.1667, 0.5, 0.1114], ["Si", 0.3333, 0.8333, 0.1114], ["Si", 0.1667, 1.0, 0.1114], ["Si", 0.3333, 0.3333, 0.1114], ["Si", 0.5, 0.6667, 0.1114], ["Si", 0.5, 0.1667, 0.1114], ["Si", 0.6667, 0.5, 0.1114], ["Si", 0.8333, 0.8333, 0.1114], ["Si", 0.6667, 1.0, 0.1114], ["Si", 0.8333, 0.3333, 0.1114], ["Si", 0.0, 0.6667, 0.1114], ["Si", 0.0, 0.1667, 0.1114], ["C", 0.1667, 0.6667, 0.1254], ["C", 0.3333, 0.0, 0.1254], ["C", 0.1667, 0.1667, 0.1254], ["C", 0.3333, 0.5, 0.1254], ["C", 0.5, 0.8333, 0.1254], ["C", 0.5, 0.3333, 0.1254], ["C", 0.6667, 0.6667, 0.1254], ["C", 0.8333, 0.0, 0.1254], ["C", 0.6667, 0.1667, 0.1254], ["C", 0.8333, 0.5, 0.1254], ["C", 0.0, 0.8333, 0.1254], ["C", 0.0, 0.3333, 0.1254], ["Si", 0.1667, 0.6667, 0.1672], ["Si", 0.3333, 0.0, 0.1672], ["Si", 0.1667, 0.1667, 0.1672], ["Si", 0.3333, 0.5, 0.1672], ["Si", 0.5, 0.8333, 0.1672], ["Si", 0.5, 0.3333, 0.1672], ["Si", 0.6667, 0.6667, 0.1672], ["Si", 0.8333, 0.0, 0.1672], ["Si", 0.6667, 0.1667, 0.1672], ["Si", 0.8333, 0.5, 0.1672], ["Si", 0.0, 0.8333, 0.1672], ["Si", 0.0, 0.3333, 0.1672], ["C", 1.0, 0.5, 0.181], ["C", 0.1667, 0.8333, 0.181], ["C", 0.0, 0.0, 0.181], ["C", 0.1667, 0.3333, 0.181], ["C", 0.3333, 0.6667, 0.181], ["C", 0.3333, 0.1667, 0.181], ["C", 0.5, 0.5, 0.181], ["C", 0.6667, 0.8333, 0.181], ["C", 0.5, 1.0, 0.181], ["C", 0.6667, 0.3333, 0.181], ["C", 0.8333, 0.6667, 0.181], ["C", 0.8333, 0.1667, 0.181], ["Si", 1.0, 0.5, 0.2229], ["Si", 0.1667, 0.8333, 0.2229], ["Si", 0.0, 0.0, 0.2229], ["Si", 0.1667, 0.3333, 0.2229], ["Si", 0.3333, 0.6667, 0.2229], ["Si", 0.3333, 0.1667, 0.2229], ["Si", 0.5, 0.5, 0.2229], ["Si", 0.6667, 0.8333, 0.2229], ["Si", 0.5, 1.0, 0.2229], ["Si", 0.6667, 0.3333, 0.2229], ["Si", 0.8333, 0.6667, 0.2229], ["Si", 0.8333, 0.1667, 0.2229], ["C", 0.1667, 0.6667, 0.2368], ["C", 0.3333, 0.0, 0.2368], ["C", 0.1667, 0.1667, 0.2368], ["C", 0.3333, 0.5, 0.2368], ["C", 0.5, 0.8333, 0.2368], ["C", 0.5, 0.3333, 0.2368], ["C", 0.6667, 0.6667, 0.2368], ["C", 0.8333, 0.0, 0.2368], ["C", 0.6667, 0.1667, 0.2368], ["C", 0.8333, 0.5, 0.2368], ["C", 0.0, 0.8333, 0.2368], ["C", 0.0, 0.3333, 0.2368], ["H", 0.1667, 0.6667, 0.2605], ["H", 0.3333, 0.0, 0.2605], ["H", 0.1667, 0.1667, 0.2605], ["H", 0.3333, 0.5, 0.2605], ["H", 0.5, 0.8333, 0.2605], ["H", 0.5, 0.3333, 0.2605], ["H", 0.6667, 0.6667, 0.2605], ["H", 0.8333, 0.0, 0.2605], ["H", 0.6667, 0.1667, 0.2605], ["H", 0.8333, 0.5, 0.2605], ["H", 0.0, 0.8333, 0.2605], ["H", 0.0, 0.3333, 0.2605], ["O", 0.996, 0.4903, 0.9633], ["Y", 0.6301, 0.9949, 0.6737], ["O", 0.6739, 0.8345, 0.9635], ["O", 0.1262, 0.4152, 0.9087], ["O", 0.4479, 0.9752, 0.7052], ["O", 0.9525, 0.6377, 0.9092], ["O", 0.3356, 0.6673, 0.9627], ["Y", 0.3378, 0.5766, 0.8098], ["Al", 0.6653, 0.5379, 0.7951], ["O", 0.68, 0.336, 0.6448], ["Y", 0.6185, 0.6333, 0.86], ["Y", 0.9009, 0.4235, 0.7939], ["Y", 0.2335, 0.1265, 0.8794], ["O", 0.0079, 0.0166, 0.9635], ["O", 0.2629, 0.1748, 0.7987], ["O", 0.3721, 0.6976, 0.9065], ["O", 0.1155, 0.8429, 0.7494], ["O", 0.6229, 0.9159, 0.7497], ["O", 0.9979, 0.8185, 0.6943], ["O", 0.8522, 0.6696, 0.643], ["O", 0.367, 0.4703, 0.7645], ["Y", 0.3113, 0.8167, 0.7408], ["O", 0.0971, 0.2001, 0.8515], ["Y", 0.5528, 0.6789, 0.7411], ["O", 0.1785, 0.3354, 0.9635], ["O", 0.5658, 0.5561, 0.9037], ["O", 0.9103, 0.9105, 0.7484], ["Y", 0.3598, 0.4675, 0.9279], ["Y", 0.8091, 0.8145, 0.6721], ["O", 0.1025, 0.4056, 0.8074], ["Y", 0.241, 0.5661, 0.6749], ["O", 0.5118, 0.7503, 0.841], ["Y", 0.6119, 0.4452, 0.6793], ["O", 0.8195, 0.1579, 0.9633], ["O", 0.5226, 0.3097, 0.7201], ["O", 0.0736, 0.3538, 0.698], ["O", 0.1638, 0.6328, 0.8543], ["Y", 0.0075, 0.8604, 0.9303], ["Y", 0.166, 0.4383, 0.7427], ["Y", 0.6097, 0.9082, 0.8015], ["Y", 0.3198, 0.9896, 0.8083], ["O", 0.1482, 0.8228, 0.6421], ["O", 0.8196, 0.1607, 0.6428], ["O", 0.413, 0.1782, 0.846], ["O", 0.8719, 0.0205, 0.6931], ["O", 0.343, 0.2421, 0.9179], ["O", 0.5105, 0.498, 0.9635], ["O", 0.7724, 0.6109, 0.8277], ["Y", 0.5965, 0.1673, 0.7391], ["O", 0.7929, 0.2227, 0.7693], ["O", 0.5192, 0.0067, 0.8311], ["Y", 0.9457, 0.6306, 0.7309], ["O", 0.6465, 0.3296, 0.9632], ["O", 0.6495, 0.3226, 0.9011], ["O", 0.3947, 0.0533, 0.7633], ["Y", 0.4945, 0.1654, 0.9306], ["Y", 0.1386, 0.6184, 0.9299], ["Al", 0.4175, 0.3, 0.8198], ["Y", 0.3752, 0.8247, 0.8694], ["O", 0.6642, 0.8489, 0.6427], ["O", 0.4888, 0.0058, 0.9643], ["O", 0.1691, 0.3552, 0.6431], ["O", 0.43, 0.4576, 0.8333], ["Y", 0.0423, 0.385, 0.8624], ["O", 0.0213, 0.5295, 0.6434], ["O", 0.1871, 0.8997, 0.8857], ["Y", 0.3397, 0.2447, 0.7518], ["O", 0.3485, 0.6373, 0.7194], ["O", 0.1611, 0.8289, 0.9605], ["O", 0.4833, 0.0093, 0.6428], ["O", 0.3551, 0.6996, 0.6406], ["O", 0.8497, 0.3722, 0.8403], ["Y", 0.0964, 0.171, 0.6733], ["O", 0.7434, 0.1774, 0.7049], ["O", 0.9922, 0.9944, 0.6418], ["O", 0.8431, 0.6859, 0.9626], ["Y", 0.8764, 0.3405, 0.6732], ["O", 0.8469, 0.1774, 0.8832], ["Y", 0.658, 0.1987, 0.8653], ["Y", 0.5259, 0.8593, 0.9371], ["O", 0.8514, 0.5204, 0.6895], ["O", 0.0898, 0.2117, 0.7543], ["Y", 0.8861, 0.0122, 0.8661], ["O", 0.5066, 0.5034, 0.6449], ["Y", 0.9967, 0.7129, 0.8611], ["Y", 0.7175, 0.5138, 0.9293], ["O", 0.0599, 0.5501, 0.7566], ["O", 0.8532, 0.9849, 0.8135], ["Y", 0.8528, 0.0831, 0.7378], ["O", 0.2003, 0.0965, 0.7096], ["O", 0.5473, 0.3528, 0.7911], ["O", 0.6382, 0.6887, 0.7871], ["O", 0.8407, 0.794, 0.8753], ["Al", 0.0073, 0.6776, 0.6663], ["Y", 0.9049, 0.8137, 0.7926], ["Y", 0.9914, 0.2016, 0.9337], ["O", 0.6614, 0.648, 0.7041], ["Al", 0.0574, 0.9372, 0.7258], ["O", 0.5211, 0.0098, 0.9001], ["Y", 0.0649, 0.1855, 0.8031], ["Y", 0.2974, 0.9856, 0.6736], ["O", 0.1461, 0.6934, 0.6939], ["O", 0.817, 0.5765, 0.7719], ["O", 0.3708, 0.7746, 0.7865], ["O", 0.3099, 0.1611, 0.6455], ["O", 0.0241, 0.0501, 0.9047], ["O", 0.0881, 0.8624, 0.8206]]}, "structure_after_r2scan": {"lattice_angstrom": [[9.228, 5.328, 0.0], [-9.228, 5.328, 0.0], [0.0, 0.0, 45.193]], "sites_fractional": [["Si", 0.0049, 0.5045, 0.6059], ["Si", 0.1635, 0.8307, 0.6057], ["Si", 0.9981, 0.9976, 0.6055], ["Si", 0.1683, 0.3383, 0.6066], ["Si", 0.3393, 0.6741, 0.6056], ["Si", 0.3293, 0.167, 0.6088], ["Si", 0.5009, 0.4999, 0.6091], ["Si", 0.6656, 0.8347, 0.6061], ["Si", 0.4968, 0.0019, 0.6061], ["Si", 0.6685, 0.3316, 0.608], ["Si", 0.8362, 0.665, 0.606], ["Si", 0.8302, 0.1629, 0.606], ["C", 0.1691, 0.6683, 0.5918], ["C", 0.3296, 0.0006, 0.5933], ["C", 0.1658, 0.1686, 0.5933], ["C", 0.3364, 0.503, 0.5932], ["C", 0.5029, 0.8387, 0.5917], ["C", 0.4998, 0.3321, 0.5946], ["C", 0.6677, 0.6665, 0.5939], ["C", 0.833, 0.9993, 0.592], ["C", 0.6655, 0.1663, 0.5926], ["C", 0.8344, 0.4986, 0.5928], ["C", 0.9993, 0.8321, 0.5918], ["C", 0.9988, 0.3338, 0.5933], ["Si", 0.167, 0.6669, 0.5504], ["Si", 0.3325, 0.0003, 0.5511], ["Si", 0.1669, 0.1673, 0.5511], ["Si", 0.3342, 0.5004, 0.5512], ["Si", 0.5008, 0.8346, 0.5504], ["Si", 0.4997, 0.3328, 0.5519], ["Si", 0.6666, 0.6663, 0.5514], ["Si", 0.833, 0.9998, 0.5505], ["Si", 0.6662, 0.1666, 0.5509], ["Si", 0.8332, 0.4994, 0.5509], ["Si", 0.9997, 0.8329, 0.5504], ["Si", 0.9996, 0.3334, 0.551], ["C", 0.1667, 0.5, 0.5369], ["C", 0.3333, 0.8333, 0.5369], ["C", 0.1667, 1.0, 0.5369], ["C", 0.3333, 0.3333, 0.5369], ["C", 0.5, 0.6667, 0.5369], ["C", 0.5, 0.1667, 0.5369], ["C", 0.6667, 0.5, 0.5369], ["C", 0.8333, 0.8333, 0.5369], ["C", 0.6667, 1.0, 0.5369], ["C", 0.8333, 0.3333, 0.5369], ["C", 0.0, 0.6667, 0.5369], ["C", 0.0, 0.1667, 0.5369], ["Si", 0.1667, 0.5, 0.495], ["Si", 0.3333, 0.8333, 0.495], ["Si", 0.1667, 1.0, 0.495], ["Si", 0.3333, 0.3333, 0.495], ["Si", 0.5, 0.6667, 0.495], ["Si", 0.5, 0.1667, 0.495], ["Si", 0.6667, 0.5, 0.495], ["Si", 0.8333, 0.8333, 0.495], ["Si", 0.6667, 1.0, 0.495], ["Si", 0.8333, 0.3333, 0.495], ["Si", 0.0, 0.6667, 0.495], ["Si", 0.0, 0.1667, 0.495], ["C", 0.1667, 0.6667, 0.481], ["C", 0.3333, 0.0, 0.481], ["C", 0.1667, 0.1667, 0.481], ["C", 0.3333, 0.5, 0.481], ["C", 0.5, 0.8333, 0.481], ["C", 0.5, 0.3333, 0.481], ["C", 0.6667, 0.6667, 0.481], ["C", 0.8333, 0.0, 0.481], ["C", 0.6667, 0.1667, 0.481], ["C", 0.8333, 0.5, 0.481], ["C", 0.0, 0.8333, 0.481], ["C", 0.0, 0.3333, 0.481], ["Si", 0.1667, 0.6667, 0.4392], ["Si", 0.3333, 0.0, 0.4392], ["Si", 0.1667, 0.1667, 0.4392], ["Si", 0.3333, 0.5, 0.4392], ["Si", 0.5, 0.8333, 0.4392], ["Si", 0.5, 0.3333, 0.4392], ["Si", 0.6667, 0.6667, 0.4392], ["Si", 0.8333, 0.0, 0.4392], ["Si", 0.6667, 0.1667, 0.4392], ["Si", 0.8333, 0.5, 0.4392], ["Si", 0.0, 0.8333, 0.4392], ["Si", 0.0, 0.3333, 0.4392], ["C", 1.0, 0.5, 0.4254], ["C", 0.1667, 0.8333, 0.4254], ["C", 0.0, 0.0, 0.4254], ["C", 0.1667, 0.3333, 0.4254], ["C", 0.3333, 0.6667, 0.4254], ["C", 0.3333, 0.1667, 0.4254], ["C", 0.5, 0.5, 0.4254], ["C", 0.6667, 0.8333, 0.4254], ["C", 0.5, 1.0, 0.4254], ["C", 0.6667, 0.3333, 0.4254], ["C", 0.8333, 0.6667, 0.4254], ["C", 0.8333, 0.1667, 0.4254], ["Si", 1.0, 0.5, 0.3835], ["Si", 0.1667, 0.8333, 0.3835], ["Si", 0.0, 0.0, 0.3835], ["Si", 0.1667, 0.3333, 0.3835], ["Si", 0.3333, 0.6667, 0.3835], ["Si", 0.3333, 0.1667, 0.3835], ["Si", 0.5, 0.5, 0.3835], ["Si", 0.6667, 0.8333, 0.3835], ["Si", 0.5, 1.0, 0.3835], ["Si", 0.6667, 0.3333, 0.3835], ["Si", 0.8333, 0.6667, 0.3835], ["Si", 0.8333, 0.1667, 0.3835], ["C", 0.1667, 0.6667, 0.3696], ["C", 0.3333, 0.0, 0.3696], ["C", 0.1667, 0.1667, 0.3696], ["C", 0.3333, 0.5, 0.3696], ["C", 0.5, 0.8333, 0.3696], ["C", 0.5, 0.3333, 0.3696], ["C", 0.6667, 0.6667, 0.3696], ["C", 0.8333, 0.0, 0.3696], ["C", 0.6667, 0.1667, 0.3696], ["C", 0.8333, 0.5, 0.3696], ["C", 0.0, 0.8333, 0.3696], ["C", 0.0, 0.3333, 0.3696], ["H", 0.1667, 0.6667, 0.3459], ["H", 0.3333, 0.0, 0.3459], ["H", 0.1667, 0.1667, 0.3459], ["H", 0.3333, 0.5, 0.3459], ["H", 0.5, 0.8333, 0.3459], ["H", 0.5, 0.3333, 0.3459], ["H", 0.6667, 0.6667, 0.3459], ["H", 0.8333, 0.0, 0.3459], ["H", 0.6667, 0.1667, 0.3459], ["H", 0.8333, 0.5, 0.3459], ["H", 0.0, 0.8333, 0.3459], ["H", 0.0, 0.3333, 0.3459], ["Si", 0.9971, 0.4951, 0.999], ["Si", 0.1631, 0.8284, 0.9976], ["Si", 0.9982, 0.9985, 0.9994], ["Si", 0.1686, 0.3346, 0.9992], ["Si", 0.3317, 0.6645, 0.9995], ["Si", 0.3319, 0.1661, 0.0081], ["Si", 0.5014, 0.5011, 0.9993], ["Si", 0.6699, 0.8322, 0.9992], ["Si", 0.501, 0.9996, 0.0004], ["Si", 0.6652, 0.3304, 0.9992], ["Si", 0.8336, 0.6677, 0.9988], ["Si", 0.8314, 0.1636, 0.9988], ["C", 0.165, 0.665, 0.013], ["C", 0.3308, 0.9969, 0.0131], ["C", 0.1651, 0.1661, 0.014], ["C", 0.3343, 0.4998, 0.0135], ["C", 0.5, 0.8321, 0.0133], ["C", 0.5, 0.333, 0.0141], ["C", 0.6673, 0.6653, 0.0137], ["C", 0.8337, 0.9992, 0.0139], ["C", 0.6661, 0.166, 0.0137], ["C", 0.8312, 0.4985, 0.0129], ["C", 0.0009, 0.8331, 0.0131], ["C", 0.9998, 0.3306, 0.0134], ["Si", 0.1658, 0.6661, 0.055], ["Si", 0.3324, 0.9985, 0.0562], ["Si", 0.1655, 0.1666, 0.0564], ["Si", 0.3334, 0.5006, 0.0553], ["Si", 0.5006, 0.833, 0.0552], ["Si", 0.5007, 0.3341, 0.0565], ["Si", 0.6669, 0.6668, 0.0553], ["Si", 0.8331, 0.9995, 0.0553], ["Si", 0.6674, 0.1667, 0.0554], ["Si", 0.8331, 0.4997, 0.055], ["Si", 0.9996, 0.8326, 0.0551], ["Si", 1.0, 0.333, 0.0551], ["C", 0.1667, 0.5, 0.0695], ["C", 0.3333, 0.8333, 0.0695], ["C", 0.1667, 1.0, 0.0695], ["C", 0.3333, 0.3333, 0.0695], ["C", 0.5, 0.6667, 0.0695], ["C", 0.5, 0.1667, 0.0695], ["C", 0.6667, 0.5, 0.0695], ["C", 0.8333, 0.8333, 0.0695], ["C", 0.6667, 1.0, 0.0695], ["C", 0.8333, 0.3333, 0.0695], ["C", 0.0, 0.6667, 0.0695], ["C", 0.0, 0.1667, 0.0695], ["Si", 0.1667, 0.5, 0.1114], ["Si", 0.3333, 0.8333, 0.1114], ["Si", 0.1667, 1.0, 0.1114], ["Si", 0.3333, 0.3333, 0.1114], ["Si", 0.5, 0.6667, 0.1114], ["Si", 0.5, 0.1667, 0.1114], ["Si", 0.6667, 0.5, 0.1114], ["Si", 0.8333, 0.8333, 0.1114], ["Si", 0.6667, 1.0, 0.1114], ["Si", 0.8333, 0.3333, 0.1114], ["Si", 0.0, 0.6667, 0.1114], ["Si", 0.0, 0.1667, 0.1114], ["C", 0.1667, 0.6667, 0.1254], ["C", 0.3333, 0.0, 0.1254], ["C", 0.1667, 0.1667, 0.1254], ["C", 0.3333, 0.5, 0.1254], ["C", 0.5, 0.8333, 0.1254], ["C", 0.5, 0.3333, 0.1254], ["C", 0.6667, 0.6667, 0.1254], ["C", 0.8333, 0.0, 0.1254], ["C", 0.6667, 0.1667, 0.1254], ["C", 0.8333, 0.5, 0.1254], ["C", 0.0, 0.8333, 0.1254], ["C", 0.0, 0.3333, 0.1254], ["Si", 0.1667, 0.6667, 0.1672], ["Si", 0.3333, 0.0, 0.1672], ["Si", 0.1667, 0.1667, 0.1672], ["Si", 0.3333, 0.5, 0.1672], ["Si", 0.5, 0.8333, 0.1672], ["Si", 0.5, 0.3333, 0.1672], ["Si", 0.6667, 0.6667, 0.1672], ["Si", 0.8333, 0.0, 0.1672], ["Si", 0.6667, 0.1667, 0.1672], ["Si", 0.8333, 0.5, 0.1672], ["Si", 0.0, 0.8333, 0.1672], ["Si", 0.0, 0.3333, 0.1672], ["C", 1.0, 0.5, 0.181], ["C", 0.1667, 0.8333, 0.181], ["C", 0.0, 0.0, 0.181], ["C", 0.1667, 0.3333, 0.181], ["C", 0.3333, 0.6667, 0.181], ["C", 0.3333, 0.1667, 0.181], ["C", 0.5, 0.5, 0.181], ["C", 0.6667, 0.8333, 0.181], ["C", 0.5, 1.0, 0.181], ["C", 0.6667, 0.3333, 0.181], ["C", 0.8333, 0.6667, 0.181], ["C", 0.8333, 0.1667, 0.181], ["Si", 1.0, 0.5, 0.2229], ["Si", 0.1667, 0.8333, 0.2229], ["Si", 0.0, 0.0, 0.2229], ["Si", 0.1667, 0.3333, 0.2229], ["Si", 0.3333, 0.6667, 0.2229], ["Si", 0.3333, 0.1667, 0.2229], ["Si", 0.5, 0.5, 0.2229], ["Si", 0.6667, 0.8333, 0.2229], ["Si", 0.5, 1.0, 0.2229], ["Si", 0.6667, 0.3333, 0.2229], ["Si", 0.8333, 0.6667, 0.2229], ["Si", 0.8333, 0.1667, 0.2229], ["C", 0.1667, 0.6667, 0.2368], ["C", 0.3333, 0.0, 0.2368], ["C", 0.1667, 0.1667, 0.2368], ["C", 0.3333, 0.5, 0.2368], ["C", 0.5, 0.8333, 0.2368], ["C", 0.5, 0.3333, 0.2368], ["C", 0.6667, 0.6667, 0.2368], ["C", 0.8333, 0.0, 0.2368], ["C", 0.6667, 0.1667, 0.2368], ["C", 0.8333, 0.5, 0.2368], ["C", 0.0, 0.8333, 0.2368], ["C", 0.0, 0.3333, 0.2368], ["H", 0.1667, 0.6667, 0.2605], ["H", 0.3333, 0.0, 0.2605], ["H", 0.1667, 0.1667, 0.2605], ["H", 0.3333, 0.5, 0.2605], ["H", 0.5, 0.8333, 0.2605], ["H", 0.5, 0.3333, 0.2605], ["H", 0.6667, 0.6667, 0.2605], ["H", 0.8333, 0.0, 0.2605], ["H", 0.6667, 0.1667, 0.2605], ["H", 0.8333, 0.5, 0.2605], ["H", 0.0, 0.8333, 0.2605], ["H", 0.0, 0.3333, 0.2605], ["O", 0.9929, 0.4882, 0.9634], ["Y", 0.6291, 0.9839, 0.6728], ["O", 0.673, 0.8311, 0.9635], ["O", 0.1248, 0.3972, 0.9083], ["O", 0.4474, 0.9586, 0.7049], ["O", 0.9573, 0.6295, 0.9095], ["O", 0.3306, 0.6628, 0.963], ["Y", 0.3521, 0.5541, 0.8077], ["Al", 0.6743, 0.5224, 0.7948], ["O", 0.6823, 0.3306, 0.6443], ["Y", 0.6222, 0.6141, 0.8599], ["Y", 0.912, 0.4153, 0.7938], ["Y", 0.2411, 0.1113, 0.8788], ["O", 0.0078, 0.0092, 0.9635], ["O", 0.2713, 0.1606, 0.7984], ["O", 0.3709, 0.678, 0.9063], ["O", 0.1149, 0.8312, 0.7493], ["O", 0.6348, 0.9108, 0.7501], ["O", 0.9964, 0.8035, 0.6941], ["O", 0.8534, 0.6619, 0.6428], ["O", 0.3746, 0.4529, 0.7631], ["Y", 0.3092, 0.7987, 0.7403], ["O", 0.1043, 0.1843, 0.8511], ["Y", 0.5572, 0.6707, 0.7408], ["O", 0.1764, 0.3288, 0.9633], ["O", 0.5677, 0.5374, 0.9035], ["O", 0.9129, 0.9011, 0.7482], ["Y", 0.3607, 0.4507, 0.9275], ["Y", 0.8093, 0.8042, 0.6715], ["O", 0.1131, 0.3918, 0.8074], ["Y", 0.2424, 0.5552, 0.6742], ["O", 0.5116, 0.7267, 0.8409], ["Y", 0.6117, 0.4345, 0.6787], ["O", 0.8253, 0.1571, 0.9632], ["O", 0.5214, 0.2902, 0.7189], ["O", 0.0739, 0.3409, 0.6984], ["O", 0.1553, 0.6121, 0.856], ["Y", 0.0096, 0.8485, 0.9316], ["Y", 0.1719, 0.4263, 0.7423], ["Y", 0.6137, 0.887, 0.8014], ["Y", 0.3235, 0.975, 0.8085], ["O", 0.1492, 0.8176, 0.6423], ["O", 0.8195, 0.1522, 0.6424], ["O", 0.4226, 0.1613, 0.8454], ["O", 0.877, 0.0097, 0.6929], ["O", 0.3475, 0.2275, 0.9177], ["O", 0.5072, 0.4928, 0.9636], ["O", 0.7801, 0.5917, 0.8277], ["Y", 0.5999, 0.1519, 0.739], ["O", 0.8089, 0.2246, 0.7669], ["O", 0.5172, 0.9802, 0.831], ["Y", 0.9518, 0.6161, 0.7301], ["O", 0.6463, 0.3239, 0.9632], ["O", 0.6602, 0.3092, 0.9006], ["O", 0.3987, 0.0323, 0.7636], ["Y", 0.5025, 0.1558, 0.9305], ["Y", 0.1377, 0.5998, 0.9293], ["Al", 0.4285, 0.2828, 0.8191], ["Y", 0.3735, 0.8035, 0.8689], ["O", 0.665, 0.8412, 0.6426], ["O", 0.4902, 0.9983, 0.9643], ["O", 0.167, 0.348, 0.643], ["O", 0.4385, 0.437, 0.8332], ["Y", 0.0454, 0.3661, 0.8618], ["O", 0.0215, 0.5227, 0.6431], ["O", 0.1976, 0.8868, 0.8833], ["Y", 0.3406, 0.2264, 0.7506], ["O", 0.3524, 0.6229, 0.7186], ["O", 0.1639, 0.8271, 0.961], ["O", 0.4867, 0.0073, 0.6427], ["O", 0.3539, 0.6971, 0.6409], ["O", 0.8509, 0.3388, 0.8389], ["Y", 0.0989, 0.1611, 0.6724], ["O", 0.7441, 0.1652, 0.7041], ["O", 0.9912, 0.9862, 0.6415], ["O", 0.8414, 0.6783, 0.9626], ["Y", 0.8779, 0.331, 0.6725], ["O", 0.8483, 0.1532, 0.8837], ["Y", 0.6599, 0.1766, 0.8651], ["Y", 0.5188, 0.8442, 0.9373], ["O", 0.85, 0.5082, 0.6894], ["O", 0.0986, 0.1995, 0.7542], ["Y", 0.894, 0.9952, 0.8656], ["O", 0.5065, 0.4984, 0.6452], ["Y", 0.9997, 0.7002, 0.8611], ["Y", 0.7243, 0.5031, 0.9292], ["O", 0.0756, 0.5476, 0.7567], ["O", 0.8593, 0.9685, 0.8132], ["Y", 0.8607, 0.0773, 0.7369], ["O", 0.2007, 0.0824, 0.709], ["O", 0.5578, 0.3369, 0.7905], ["O", 0.6416, 0.6701, 0.7872], ["O", 0.8402, 0.7766, 0.8757], ["Al", 0.0085, 0.6689, 0.6659], ["Y", 0.913, 0.8, 0.791], ["Y", 0.9903, 0.184, 0.9333], ["O", 0.6598, 0.6375, 0.7034], ["Al", 0.0565, 0.9235, 0.7251], ["O", 0.5191, 0.9926, 0.8999], ["Y", 0.0711, 0.1698, 0.8027], ["Y", 0.3025, 0.9807, 0.6731], ["O", 0.1438, 0.6771, 0.6941], ["O", 0.8262, 0.5646, 0.7717], ["O", 0.3842, 0.7466, 0.7837], ["O", 0.3108, 0.1569, 0.6456], ["O", 0.0322, 0.0345, 0.9041], ["O", 0.0917, 0.8492, 0.8204]]}, "definitions": "The barrier for holes is the channel's valence edge less the insulator's, and that for electrons is the insulator's conduction edge less the channel's. By our own rule, the glass's valence edge passes over one filled level for every 20 anions, which in oxides usually puts it 0.2 to 0.7 eV under the highest, and with nitrogen can put it further. Its conduction edge passes over up to as many empty levels that are spread over fewer than ten atoms.", "run_times": ["r²SCAN and HSE06 on the channel's crystal (8 atoms): 8 s on 16 vCPUs (Intel Xeon).", "melt, quench and vibrations of the glass with PET-MAD, 6 runs (100 atoms): 1,407 to 1,757 s each on 4 vCPUs (AMD EPYC).", "r²SCAN relaxation of the glass in the DFT code, 6 runs (100 atoms): 154 to 314 s each on 16 vCPUs (AMD EPYC).", "levels of the glass in the DFT code, once with HSE06 and twice with dielectric-dependent PBE0, 6 runs (100 atoms): 286 to 358 s each on 16 vCPUs (AMD EPYC, Intel Xeon).", "melt and quench of the insulator on the channel with PET-MAD, 10 runs (275 atoms): 812 to 1,615 s each on 16 vCPUs (AMD EPYC, Intel Xeon).", "r²SCAN relaxation of the stack in the DFT code, 10 runs (371 atoms): 208 to 625 s each on 16 vCPUs (AMD EPYC, Intel Xeon)."]}